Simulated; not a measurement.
{"formula": "Ta2Co2In", "space_group": "P4/mbm", "property": "magnetocrystalline anisotropy and orbital moments", "method": {"name": "r²SCAN with spin–orbit coupling, in the projected form, by second variation, summed by tetrahedra, without the spins' canting", "program": "dft", "known_error": "On 20 ferromagnetic metals in our tests, given their measured structures and orders, it had the measured easy direction for 16 and the anisotropy constant within a factor of two for 10, but another order can reverse its sign. r²SCAN has no unique form for spins that can tilt. On 60 random magnets with small cells, in the DFT code but with smearing, older PAW data and coarser k-meshes, the spin–orbit part in its multicollinear form, which we trust less, differed from the projected form's by a median of 21%, and had the other sign for 6."}, "notes": ["With so heavy an element, second variation can be a third off a self-consistent result.", "The anisotropy is for 0 K, and includes the dipolar energy. We haven't tested the orbital moments against measurements.", "The remaining notes are on the crystal's structure and ground state.", "r²SCAN puts the magnetic metals Cr, Fe and Co too low in energy beside many of their compounds, so one that has been made can seem unstable, most of all where that element is among its competing phases.", "r²SCAN can give a metal moments that are too large, or that the real one lacks, and can choose the wrong order."], "values": {"anisotropy_constant_MJ_per_m3": 0.81, "anisotropy_energy_meV_per_magnetic_atom": 0.19, "easy_axis": "c", "direction_is_clear_of_the_k_point_error": true, "orbital_moments_μB": {"spins along c": {"Ta": -0.003, "Co": 0.063}, "spins along a": {"Ta": 0.002, "Co": 0.066}}}, "structure": {"cell": {"a": 7.049, "c": 3.084}, "sites": [["Ta", "4g", 0.1638, 0.6638, 0], ["Co", "4h", 0.3709, 0.8709, 0.5], ["In", "2b", 0, 0, 0.5]], "relaxed_in": "r²SCAN", "starting_structure": "a calculated one from the Alexandria database"}, "ground_state": {"method": "r²SCAN", "program": "dft", "energy_above_hull_meV_per_atom": 67, "magnetic_order": "antiferromagnetic"}, "notes_on_the_results": {"notes": ["In the calculated order, spins are parallel out to 3.08 Å, and opposed in all of the Co–Co pairs at 3.91 Å and in none at 4.02 Å. The real crystal's pattern can be another.", "Spin–orbit coupling is added to the collinear state by second variation. In r²SCAN the spin moments within atomic spheres are Co ±1.04 μB.", "The easy axis is c. Spins at right angles to it, along a, cost 0.193 meV per magnetic atom more, so K = 0.81 MJ/m³, to within about 0.03 from the k-points and how they are summed.", "In meV per magnetic atom, the energy along a less that along c is made of +0.181 from spin–orbit coupling in second variation with smearing, +0.006 from removing the smearing and +0.006 from the dipolar fields between the atoms (without a sample's shape). Half the change in each element's spin–orbit energy is Ta +0.034, Co +0.151, In −0.011. That splits what two elements cause together equally between them, and would add up to the first part if second order were exact.", "Orbital moments are means over a site's atoms, projected on orthogonalised (Löwdin) atomic orbitals, in second variation, and positive where parallel to the atom's spin.", "The dipolar part is summed over the spin density of the run without spin–orbit coupling. It leaves out each atom's field on itself, taking an atom to be all the points that lie nearest to it.", "In its projected form, r²SCAN sees the spin density only along the direction that is being tested, so a tilt of the spins away from that direction has no exchange field. Symmetry lets the spins cant when they lie along some of these directions. The projected form leaves out the energy of that canting, which can exceed the whole anisotropy, and reverse its sign.", "The finest k-mesh has 2,048 points. The directions' energies are summed on it by tetrahedra, which have no smearing but converge more slowly with the k-mesh. The density, the spin and orbital moments and the elements' shares have a Gaussian smearing of 0.1 eV. The PAW data and the cutoff, of 561 eV, are the defaults of the DFT code."]}, "run_times": {"this_property": ["r²SCAN single point (10 atoms, 256 k-points, spin-polarised): 38 s on 4 vCPUs (Intel Xeon).", "NumPy and SciPy, dipolar sum over the spin density: 5 s on 4 vCPUs (Intel Xeon).", "r²SCAN single point with force-theorem magnetic anisotropy, continued from the converged state (10 atoms, 256 k-points, 2,048-point k-mesh for the non-self-consistent bands, spin-polarised): 8.4 min on 4 vCPUs (Intel Xeon).", "Together these used 36 vCPU-minutes."]}}